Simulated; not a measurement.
{"fragment": "CH3C(CH2)OH", "formula": "C3H6O", "face": "RuAl(110)", "about": "Part of a network of reactions for the thermal atomic layer deposition of RuAl on itself. The slab was cut from the crystal at rev-vdW-DF2's lattice (a = 2.993 Å), and is 6.3 Å thick, with its lowest 50% of atoms held and Al and Ru outermost. In rev-vdW-DF2 its surface energy is 42% above that of the lowest face that was tried, (100), at chemical potentials midway between those of the film's equilibria with its two neighbouring solids. In rev-vdW-DF2's tests of this slab with Cl, CO and an adatom, a finer k-mesh than the energies' moved an energy of adsorption by up to 0.007 eV (0.4%), a wider cell (where the site was the same) by 0.01 eV (0.6%), and more held layers by 0.05 eV (2.7%), where the percentages are of those energies' mean size. The clean slab has no moment in rev-vdW-DF2, but r²SCAN+rVV10 has a magnetic state that is 1 meV an atom lower, which isn't used.", "method": "Plane-wave PAW DFT. rev-vdW-DF2 made the structures and vibrations, from starts that learned potentials proposed, and r²SCAN+rVV10, optB88-vdW and RPBE are single points on those structures. optB88-vdW is close kin to rev-vdW-DF2, so their agreement shows little, and RPBE has no dispersion, so it binds large fragments too weakly. A star marks what is adsorbed. Each fragment is alone in its cell on a clean face, where a film that grows is crowded and rough. Energies are electronic, with no zero-point energy unless they say so. The slab is Al32Ru32, with its lowest 32 atoms held, in a cell of 1.01 nm² by 22.5 Å, with a dipole correction. Its k-mesh is 2×2 shifted for structures and 3×3 for energies, which are extrapolated from a Gaussian smearing of 0.2 eV. Each energy had a search for lower electronic states. rev-vdW-DF2's also tested for a magnet, and the other methods have spin only where it found one. Free molecules and solids were relaxed in rev-vdW-DF2 too, in cells and meshes of their own, and each method has one cutoff for them and the slab. Atoms count as bonded within 1.22 times the sum of their covalent radii plus 0.1 Å, and hollows of different stacking aren't told apart. Wavenumbers are with the slab held still, so by the reduced mass the stretch of a bond to one of its atoms is too low, by up to about half where that atom is much the lighter.", "search": "The learned potential PET-MAD relaxed 112 starts, which were made by docking it at random sites. It then tried 64 changes to the lowest. Another learned potential relaxed 144 more starts. DFT relaxed 5 of the proposed structures.", "known_errors": ["Against 9 binding energies of H, O and small molecules on Ru, Rh and Ir, derived from measurements, the mean absolute error was 0.33 eV (29% of the mean size) in rev-vdW-DF2, 0.49 (43%) in r²SCAN+rVV10, 0.33 (29%) in optB88-vdW and 0.29 (25%) in RPBE. In rev-vdW-DF2, all of them were too strong. RPBE's error is mostly that of NH₃ and two alkanes, which it binds too weakly or not at all. In rev-vdW-DF2, 7 differences between them of over 0.2 eV (0.61 on average) were 25% off, and 100% had the right sign. So rev-vdW-DF2 missed our pass mark (0.2 eV and 25%, with differences under 50% off and 85% right in sign). Trends between faces are barely tested. No measured case had a halogen, a precursor or a large ligand, or was on Mo or a compound.", "A random 75 early fragments were searched again, about three times as hard and from another seed. In rev-vdW-DF2 that found a state over 0.1 eV lower (3% of a mean formation energy) in 6 of them, by at most 0.8 eV. The larger ones among them had had about 50 to 65 starts on PET-MAD, where later ones have 112."], "adsorption_energy_eV": {"reaction": "CH3C(CH2)OH(g) → CH3C(CH2)OH*", "rev-vdW-DF2": -1.41, "r²SCAN+rVV10": -1.58, "optB88-vdW": -1.31, "RPBE": -0.26, "range": "1.32 eV, 116% of their mean size (0.27 eV without RPBE)", "signs": "agree"}, "formation_energy_eV": {"reaction": "3 CH4(g) + H2O(g) → CH3C(CH2)OH* + 4 H2(g)", "rev-vdW-DF2": 1.94, "r²SCAN+rVV10": 2.14, "optB88-vdW": 2.0, "RPBE": 3.46, "range": "1.52 eV, 64% of their mean size (0.20 eV without RPBE)", "signs": "agree"}, "desorption": {"about": "Whole, by detailed balance with an ideal gas, assuming that every collision sticks with no barrier, on 15 sites a nm². It may react sooner. The adsorbate's atoms vibrate harmonically on a rigid slab, with imaginary modes and those under 50 cm⁻¹ raised to that, which understates the entropy of what is loosely bound.", "°C": [200, 300, 400], "rev-vdW-DF2_zero_point_change_on_adsorbing_eV": -0.03, "free_energy_of_adsorption_at_10_Pa_eV": {"rev-vdW-DF2": [-0.08, 0.21, 0.49], "r²SCAN+rVV10": [-0.25, 0.04, 0.32], "optB88-vdW": [0.02, 0.31, 0.59]}, "log10_rate_constant_per_s": {"rev-vdW-DF2": [3.2, 5.8, 7.6], "r²SCAN+rVV10": [1.4, 4.3, 6.3], "optB88-vdW": [4.3, 6.7, 8.3], "range": [2.9, 2.4, 2.0]}, "unbound_at_this_structure_or_too_weakly_bound_for_a_rate_in": ["RPBE"]}, "in_rev-vdW-DF2": {"bonded": "C to 2 Ru; H to 1 Ru; C to 1 Ru; O to 1 Al", "bonds_to_the_slab_Å": {"C1–Ru(s)": [2.21, 2.33], "H3–Ru(s)": [1.92], "C4–Ru(s)": [2.14], "O9–Al(s)": [2.08]}, "own_bonds_Å": {"C1–H3": 1.17, "C1–C4": 1.45, "C4–C5": 1.5, "C4–O9": 1.47}, "bader_charge_e": -0.56, "bader_charges_e": {"C1": -0.3, "C4": 0.24, "C5": 0.04, "O9": -1.16}, "work_function_eV": {"clean": 4.91, "with_it": 4.29}, "d_band_centre_of_the_bonded_atoms_when_clean_eV": -0.83, "largest_move_of_a_slab_atom_Å": 0.18, "wavenumbers_cm-1": "94 114 151 212 238 259 357 419 461 513 558 702 745 924 970 1017 1083 1094 1132 1287 1353 1379 1424 1432 2237 2908 2979 3002 3028 3428", "poses_and_their_eV_above_it_on_the_structures_mesh": [["C to 2 Ru; H to 1 Ru; C to 1 Ru; O to 1 Al", 0.0], ["C to 1 Ru (×2); O to 1 Ru", 0.12], ["C to 1 Ru (×2); O to 1 Al", 0.18], ["C to 1 Al and 2 Ru; H to 1 Ru; C to 1 Ru", 0.23]], "structure_Å": "C1 0.00 0.00 1.81; H2 -0.70 0.61 2.39; H3 -0.33 -1.12 1.91; C4 1.41 0.21 2.11; C5 1.84 1.07 3.27; H6 1.25 1.99 3.29; H7 1.69 0.53 4.22; H8 2.90 1.35 3.19; O9 2.11 -1.08 2.11; H10 3.07 -0.93 2.25; Ru(s) 1.07 0.99 0.15; Ru(s) -0.61 -1.38 0.03; Al(s) 2.04 -1.50 0.07"}, "run_times": ["a search for a fragment's poses with the learned potential PET-MAD (74 atoms): 337 s on 16 vCPUs (AMD EPYC).", "relaxations with a learned potential, and not DFT (74 atoms): 26 s on one shared H100.", "rev-vdW-DF2 relaxation of a slab, 6 runs (64 to 74 atoms): 22 to 175 s each on 16 vCPUs (AMD EPYC, Intel Xeon).", "rev-vdW-DF2 single point on a slab, with a search for lower electronic states, 3 runs (64 to 74 atoms): 40 to 566 s each on 16 vCPUs (Intel Xeon).", "r²SCAN+rVV10 single point on a slab, with a search for lower electronic states, 2 runs (64 to 74 atoms): 60 to 91 s each on 16 vCPUs (AMD EPYC).", "optB88-vdW single point on a slab, with a search for lower electronic states, 2 runs (64 to 74 atoms): 32 to 61 s each on 16 vCPUs (AMD EPYC, Intel Xeon).", "RPBE single point on a slab, with a search for lower electronic states, 2 runs (64 to 74 atoms): 22 to 26 s each on 16 vCPUs (Intel Xeon).", "rev-vdW-DF2 force constants of an adsorbate by finite differences in the DFT code, 2 runs (74 atoms): 373 to 992 s each on 16 vCPUs (AMD EPYC, Intel Xeon)."]}